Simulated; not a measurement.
{"formula": "Ca2BiSbO6", "space_group": "R3", "property": "Raman spectrum", "method": {"name": "harmonic modes at Γ, from force constants, Born charges and Raman tensors by perturbation theory in r²SCAN, with Placzek's formula for a powder's areas at 532 nm and 300 K, off resonance", "program": "The DFT code, with our own scripts for the modes, their symmetries and their areas", "known_error": "In our tests on 40 insulators, half of 110 measured Raman lines were met within 1.4%, and nine in ten within 7%; the line of largest area was the one that is measured strongest in 8 of 10 crystals (whose spectra we took from memory), and no efficiency was set against a measured one."}, "notes": ["Strongest means of largest area. Widths aren't calculated, and a narrow line may stand taller.", "Only a few kinds of bond are examined in naming a mode's motion, so it may also stretch others.", "Polar modes are given at their transverse frequencies, with only the Raman area that is scattered within about 15 cm⁻¹ of those. Their longitudinal and oblique waves scatter at other frequencies, and are left out of the lines, the total and the shares.", "The vibrations are calculated without spin–orbit coupling, which can shift them with such heavy atoms.", "Stability away from Γ wasn't calculated.", "The remaining notes are on the crystal's structure and ground state.", "With spin–orbit coupling a gap in r²SCAN is usually too narrow, so it needn't be nearer the real one than the gap without."], "values": {"lines_allowed_by_symmetry": 18, "strongest_line_cm-1": 660, "strongest_line_percent_of_area": 27, "strongest_line_efficiency_1e-9_per_cm_per_sr": 250, "total_efficiency_1e-9_per_cm_per_sr": 930, "lines": [{"frequency_cm-1": 121, "symmetry": "A", "area_percent_of_strongest": 45, "kinetic_energy_and_motion": "Bi 48%, O 21%, Sb 17%"}, {"frequency_cm-1": 138, "symmetry": "E", "area_percent_of_strongest": 38, "kinetic_energy_and_motion": "Bi 53%, O 20%, Sb 17%"}, {"frequency_cm-1": 192, "symmetry": "A", "area_percent_of_strongest": 2, "kinetic_energy_and_motion": "Ca 79%"}, {"frequency_cm-1": 201, "symmetry": "E", "area_percent_of_strongest": 3, "kinetic_energy_and_motion": "O 67%, Ca 30%"}, {"frequency_cm-1": 215, "symmetry": "A", "area_percent_of_strongest": 1, "kinetic_energy_and_motion": "Ca 71%, O 28%"}, {"frequency_cm-1": 228, "symmetry": "E", "area_percent_of_strongest": 15, "kinetic_energy_and_motion": "Ca 61%, O 29%"}, {"frequency_cm-1": 251, "symmetry": "E", "area_percent_of_strongest": 15, "kinetic_energy_and_motion": "O 47%, Ca 46%"}, {"frequency_cm-1": 291, "symmetry": "A", "area_percent_of_strongest": 9, "kinetic_energy_and_motion": "O 77%, Sb 15%; bends SbO₆ groups"}, {"frequency_cm-1": 294, "symmetry": "E", "area_percent_of_strongest": 5, "kinetic_energy_and_motion": "O 54%, Ca 28%, Sb 17%"}, {"frequency_cm-1": 320, "symmetry": "A", "area_percent_of_strongest": 62, "kinetic_energy_and_motion": "O 80%"}, {"frequency_cm-1": 338, "symmetry": "A", "area_percent_of_strongest": 2, "kinetic_energy_and_motion": "O 75%, Sb 17%"}, {"frequency_cm-1": 347, "symmetry": "E", "area_percent_of_strongest": 10, "kinetic_energy_and_motion": "O 76%, Sb 17%; bends SbO₆ groups"}, {"frequency_cm-1": 424, "symmetry": "E", "area_percent_of_strongest": 25, "kinetic_energy_and_motion": "O 95%; bends SbO₆ groups"}, {"frequency_cm-1": 433, "symmetry": "A", "area_percent_of_strongest": 14, "kinetic_energy_and_motion": "O 99%; bends SbO₆ groups"}, {"frequency_cm-1": 473, "symmetry": "E", "area_percent_of_strongest": 1, "kinetic_energy_and_motion": "O 99%; stretches Sb–O antisymmetrically"}, {"frequency_cm-1": 525, "symmetry": "A", "area_percent_of_strongest": 7, "kinetic_energy_and_motion": "O 96%; stretches Sb–O antisymmetrically"}, {"frequency_cm-1": 553, "symmetry": "E", "area_percent_of_strongest": 17, "kinetic_energy_and_motion": "O 94%; stretches Sb–O antisymmetrically"}, {"frequency_cm-1": 660, "symmetry": "A", "area_percent_of_strongest": 100, "kinetic_energy_and_motion": "O 100%; stretches Sb–O symmetrically"}], "optical_modes_by_where_symmetry_allows_them": {"Raman and infrared": "9A + 9E"}, "mean_electronic_permittivity": 4.46}, "structure": {"cell": {"a": 5.733, "c": 14.983}, "sites": [["Ca", "3a", 0, 0, 0], ["Ca", "3a", 0, 0, 0.4904], ["Bi", "3a", 0, 0, 0.2196], ["Sb", "3a", 0, 0, 0.7064], ["O", "9b", 0.0155, 0.3912, 0.4386], ["O", "9b", 0.0721, 0.6899, 0.2853]], "relaxed_in": "r²SCAN", "starting_structure": "a calculated one from the Alexandria database"}, "ground_state": {"method": "r²SCAN", "program": "dft", "energy_above_hull_meV_per_atom": 43, "magnetic_order": "none"}, "notes_on_the_results": {"notes": ["In the vibration at 660 cm⁻¹, with the largest move of an atom taken as 0.1 Å, the first-order changes of length include +0.09 to +0.10 Å for Sb–O (1.97 to 2.05 Å long, and changing most at 1.97), −0.09 to −0.08 Å for Bi–O (2.24 to 2.53 Å long) and −0.05 to 0.00 Å for Ca–O (2.31 to 2.48 Å long, and changing most at 2.33).", "For the three strongest lines, the sites with at least 15% of the kinetic energy are: O1 (52%) and O2 (48%) in the A line at 660 cm⁻¹; O2 (78%) in the A line at 320 cm⁻¹; Bi (48%) and Sb (17%) in the A line at 121 cm⁻¹. An element's sites are numbered in the structure's order.", "The remaining notes are on the crystal's structure and ground state.", "Without spin–orbit coupling, a wide gap in r²SCAN of an oxide of Bi is typically within about 10% of the measured edge of absorption."]}, "run_times": {"this_property": ["r²SCAN DFPT Γ-point phonons, permittivity and Born charges with their ground state (10 atoms, 4×4×4 k-mesh, further k-points of its own for the field's response): 33 s on 16 vCPUs (Intel Xeon).", "r²SCAN DFPT Raman tensors and χ⁽²⁾ with their ground state (10 atoms, 3×3×3 k-mesh, 4×4×4 k-mesh for the density and further k-points of its own for the field's response): 48 s on 16 vCPUs (Intel Xeon).", "Together these used 22 vCPU-minutes."]}}